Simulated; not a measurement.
{"formula": "SrCuIn2", "space_group": "Cmcm", "property": "plasma frequency and Fermi velocity", "method": {"name": "r²SCAN", "program": "The DFT code and BoltzTraP2 26.3.1", "known_error": "In our tests on 28 metals, its plasma frequencies missed the measured ones by 13% in the median and were mostly too high, most of all in the magnets Fe and FeSn, at 1.7 and 2.6 times the measured."}, "notes": ["BoltzTraP2 interpolated the bands from 1224 irreducible k-points. The sums over the Fermi surface are at 300 K, without spin–orbit coupling. The plasma frequency is Drude's, unscreened. All electrons are taken to have one mean free path λ, which isn't calculated. Correlations that make electrons heavier are left out."], "structure": {"cell": {"a": 4.407, "b": 11.649, "c": 7.679}, "sites": [["Sr", "4c", 0, 0.053, 0.25], ["Cu", "4c", 0, 0.7753, 0.25], ["In", "8f", 0, 0.3404, 0.0553]], "relaxed_in": "r²SCAN", "starting_structure": "a calculated one from the Alexandria database"}, "values": {"plasma_frequency_eV": 4.47, "rms_fermi_velocity_1e5_m_per_s": 7.02, "resistivity_times_mean_free_path_1e-16_ohm_m2": 18.3, "lowest_plasma_frequency_eV": 4.12, "highest_plasma_frequency_eV": 4.75, "resistivity_times_mean_free_path_along_best_axis_1e-16_ohm_m2": 16.6, "resistivity_times_mean_free_path_along_worst_axis_1e-16_ohm_m2": 20.9}, "ground_state": {"method": "r²SCAN", "program": "dft", "energy_above_hull_meV_per_atom": 75, "magnetic_order": "none"}, "notes_on_the_results": {"notes": ["The plasma frequency is 4.75 eV along c, 4.53 along a and 4.12 along b, with a root mean square of 4.47. On their own k-mesh, these sums have 0.38 states per eV and atom at the Fermi level.", "The resistivity times λ is 16.6 × 10⁻¹⁶ Ω m² along c, 17.9 along a and 20.9 along b, with a harmonic mean of 18.3."]}, "run_times": {"this_property": ["r²SCAN single point with band energies (8 atoms, 240 k-points, bands at 83 k-points): 25 s on 4 vCPUs (AMD EPYC).", "r²SCAN single point with band energies, 6 runs (8 atoms, 240 k-points): from 10 s (bands at 192 k-points) to 27 s (bands at 1,224 k-points) on 16 vCPUs (AMD EPYC), summing to 1.7 min.", "BoltzTraP2, band interpolation and Boltzmann transport, 4 runs (8 atoms): from 6 s (5 bands, 83 irreducible k-points) to 14 s (6 bands, 1,224 irreducible k-points) on 4 vCPUs (AMD EPYC), summing to 34 s.", "Together these used 31 vCPU-minutes."]}}